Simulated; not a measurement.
{"formula": "Ag2CdSiS4", "space_group": "I-42m", "property": "band gap's change with temperature", "method": {"name": "the non-adiabatic theory of Allen, Heine and Cardona, with r²SCAN's electrons and harmonic phonons from displaced atoms in a supercell", "program": "VASP 6.6.1, with our DFT code for the Born charges and the electronic permittivity; UPET 0.3.1 for the learned potentials; phonopy 4.13.0 to test the phonons; and our own scripts for the force constants, the longest polar waves and Fröhlich's estimate", "known_error": "In our tests on tetrahedral group IV, III–V and II–VI semiconductors, 12 slopes near 300 K were typically 12% off measurement, mostly too gentle, and 15 zero-point shifts 40% off (most against the values in Miglio et al., arXiv:2011.12765), mostly too large in size, but other crystals may err far more: in LiH the method missed nearly all of the gap's measured fall from 0 to 300 K."}, "notes": ["Each shift, and each change of the cell, is from the static crystal, whose atoms are at rest. A band edge's shift is positive upward in energy. The edges' wave vectors are the ground state's, and a real or warm crystal may order its valleys otherwise. Excitons, spin–orbit coupling and the phonons' anharmonicity are left out.", "The phonons were calculated in one supercell, of 64 atoms and with one wave vector for its electrons, and interpolated to a mesh of 16×16×16, with a correction for longer polar waves.", "A broadening of the levels by 20 meV leaves the polar phonons' part of the slope unsure by about 20%, and usually too steep.", "The interpolation has the atoms' dipoles but not their quadrupoles, which overstates the piezoelectric coupling to sound, and can steepen the gap's fall by a few hundredths of a meV/K.", "The real gap of some compounds of Ag widens with warming. If this is such a crystal, even the slope's sign may be wrong. After our tests, and with our DFT code, this method gave PbTe +0.03 meV/K in all and −0.08 at a fixed lattice, against a measured +0.3 to +0.5 (quoted in arXiv:1809.02643).", "Fröhlich's binding, αħω, is what the field of the polar phonons alone would give a carrier at its band edge, and is only for comparison. Its mass is the square of the mean of √m over directions and over the edge's bands, a polar phonon's energy from the edge.", "A band edge's k is in the reciprocal vectors of the cell that is given.", "The remaining notes are on the crystal's structure and ground state.", "r²SCAN puts Cu's and Ag's filled d levels too high, so such a compound's gap is typically 0.6 to 1.1 eV too narrow, and can close."], "caution": "Some of these results are doubtful; see the notes after them.", "values": {"slope_at_300_K_meV_per_K": null, "zero_point_shift_meV": null, "shift_at_300_K_meV": null, "change_from_0_to_300_K_meV": null, "band_gap_at_300_K_in_r²SCAN_eV": null, "by_vibrations_at_a_fixed_lattice": {"slope_at_300_K_meV_per_K": -0.3, "zero_point_shift_meV": -92, "shift_at_300_K_meV": -148}, "valence_edge_at_a_fixed_lattice": {"at": "the zone-boundary point k = (0.5, 0.5, 0)", "slope_at_300_K_meV_per_K": 0.21, "zero_point_shift_meV": 54, "shift_at_300_K_meV": 98}, "conduction_edge_at_a_fixed_lattice": {"at": "Γ", "slope_at_300_K_meV_per_K": -0.09, "zero_point_shift_meV": -38, "shift_at_300_K_meV": -50}, "frohlich_coupling": {"hole": 1.4, "electron": 0.6}, "frohlich_binding_meV": {"hole": 46, "electron": 19}, "frohlich_mass_m_e": {"hole": 1.4, "electron": 0.22}, "mean_electronic_permittivity": 5.9, "mean_static_permittivity": 9.0, "mean_polar_phonon_meV": 31, "mean_phonon_meV": 25, "rms_displacement_along_one_axis_pm": {"Si": {"0 K": 4.9, "300 K": 9.9}, "S": {"0 K": 5.4, "300 K": 12.5}, "Ag": {"0 K": 5.8, "300 K": 19.4}, "Cd": {"0 K": 4.8, "300 K": 14.1}}}, "structure": {"cell": {"a": 5.548, "c": 11.576}, "sites": [["Ag", "4d", 0, 0.5, 0.25], ["Cd", "2a", 0, 0, 0], ["Si", "2b", 0, 0, 0.5], ["S", "8i", 0.2173, 0.2173, 0.3884]], "relaxed_in": "r²SCAN", "starting_structure": "a calculated one, made by putting other elements into a structure from the Materials Project or the Crystallography Open Database and relaxing it with the learned potential PET-OMat"}, "ground_state": {"method": "r²SCAN", "program": "our DFT code", "energy_above_hull_meV_per_atom": 14, "band_gap_eV": 1.41, "magnetic_order": "none"}, "notes_on_the_results": {"notes": ["The thermal expansion is left out, since in the learned potential PET-OMAD, which relaxes the structure in place of DFT, some modes change so steeply with strain that the approximation fails by 300 K, as it does near a soft mode or in a very anharmonic crystal.", "Taken at face value it gives a mean linear coefficient of 2.3 × 10⁻⁶/K.", "Without the expansion there are no totals, and the values at a fixed lattice aren't those of a real crystal.", "Halving that mesh moves the shifts at 0 and 300 K by 12 and 8 meV, and the slope by 0.08 meV/K, so they are rough.", "Ag moves so far that anharmonicity, which is left out, probably matters at 300 K.", "In VASP's runs for the vibrations, the gap between the wave vectors of the ground state's edges is 1.39 eV before any shift.", "The remaining notes are on the crystal's structure and ground state.", "The crystal lies 14 meV per atom above another structure of this formula, one built by analogy with a form of Li₂CdSiS₄, in space group Pmn2_1."]}, "run_times": {"this_property": ["Our DFT code, r²SCAN single point (8 atoms, 75 k-points): 7 s on 4 vCPUs (AMD EPYC).", "Our DFT code, r²SCAN DFPT permittivity and Born charges with their ground state (8 atoms, 75 k-points, further k-points of its own for the field's response): 55 s on 4 vCPUs (AMD EPYC).", "The learned potential PET-OMAD, relaxation, and quasi-harmonic phonons in supercells (8-atom unit cell): 83 s on 4 vCPUs (Intel Xeon).", "Our DFT code, r²SCAN single point with band energies, 2 runs (8 atoms, 75 k-points): 10 s (bands at 7 k-points) and 11 s (bands at 11 k-points) on 4 vCPUs (AMD EPYC)."]}}